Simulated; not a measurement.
{"formula": "Co7Ru", "space_group": "Fm-3m", "property": "magnetic ground state among collinear orders", "method": {"name": "r²SCAN", "program": "dft", "known_error": "On metals of V to Ni other than oxides and halides in our tests, it told rightly whether a magnet has a net moment or is an antiferromagnet in 82 of 96, made strong magnets' net moments 14% too large on average, and gave moments to 13 of 22 that have no magnetic order. Its competing phases and elements may have used any of our builds. Put on one zero, their energies agreed within 0.13 meV per atom in nine of ten, but about one magnetic run in fifty ended in another state."}, "notes": ["The moments are spins alone, and a site's is that within a sphere whose radius is about 0.4 of its atom's shortest bond.", "A label such as Co1 counts that element's sites, in the structure's order.", "Moments that are too large can reverse the polarisation's sign, as they do in iron.", "r²SCAN puts the magnetic metals Cr, Fe and Co too low in energy beside many of their compounds, so one that has been made can seem unstable, most of all where that element is among its competing phases.", "In our tests r²SCAN made most magnetic metals' net moments too large, a few by over half. A weak moment can be several times too large, and even a large one may not be real."], "caution": "Some of these results are doubtful; see the notes after them.", "structure": {"cell": {"a": 7.149}, "sites": [["Co", "4a", 0, 0, 0], ["Co", "24d", 0, 0.25, 0.25], ["Ru", "4b", 0.5, 0.5, 0.5]], "relaxed_in": "r²SCAN", "starting_structure": "a calculated one from the Alexandria database"}, "values": {"magnetic_order": "ferromagnetic", "kind_of_order_is_decided_in_this_method": true, "net_moment_μB_per_formula_unit": 14.5, "magnetisation_T": 1.85, "site_moments_μB": {"Co1": 2.02, "Co2": 1.98, "Ru": 1.3}, "spin_polarisation_at_fermi_level_percent": -45, "list_of_orders": [{"order": "parallel spins", "energy_meV_per_magnetic_atom": 0}, {"order": "spins opposed in 1/4 of the Co1–Co2 pairs at 2.53 Å and 1/4 of the Co2–Ru pairs at 2.53 Å (0.4 μB on Ru)", "energy_meV_per_magnetic_atom": 155}, {"order": "spins opposed in all of the Co1–Co2 pairs at 2.53 Å and none of the Co2–Ru pairs at 2.53 Å", "energy_meV_per_magnetic_atom": 161}]}, "ground_state": {"method": "r²SCAN", "program": "dft", "energy_above_hull_meV_per_atom": 70}, "notes_on_the_results": {"notes": ["By their coarse meshes of k-points, the list's energies can be several meV off.", "The polarisation is averaged over about 0.1 eV, and is negative since it favours the minority spin.", "This is the lowest state found from 11 collinear starts. The list's distances and energies, per Co or Ru atom, are from rougher runs with fewer k-points, on the structure relaxed from parallel spins. With the two compared states relaxed and with the full k-points, the best other state lies 135 meV per Co or Ru atom higher. The list leaves out further states, from +230 up.", "The ground state leaves out spin–orbit coupling, which is strong on Ru, and can change or remove the moments, and with them the order and any gap."]}}